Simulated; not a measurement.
{"series": "β-Hydride elimination from nPr in M(nPr)(NMe2)3, in the gas", "what_changes": "the central atom, M", "about": "These values are gathered from the members' own records, and the series may have further members that aren't given here. A pair of members is compared in the methods that have both. The methods disagree on it if two put it in opposite orders, each by more than any stated margin, and it's otherwise too close to tell if one is within that margin. Signs are counted likewise. A percentage is null where the mean size is within the margin. Agreement between methods doesn't show that they're right.", "quantities": [{"quantity": "the reaction's enthalpy at 298 K, in kJ/mol", "methods_and_checks": ["Single points, in Gaussian bases, on PBE0-D3(BJ) structures, with shared vibrational and spin–orbit terms. CCSD(T) is in a triple-zeta basis, with MP2's correction to quadruple zeta. A member may never have been made. The check that follows covers only the members that are marked as within it. On 16 measured enthalpies of reductive elimination (of H2, CH4, SiH4 or a halogen, mostly from groups 13 and 14), ωB97M-V is off by a mean of 11 kJ/mol (3.7%), and passes the marks that were set beforehand."], "members": [{"member": "Ti(nPr)(NMe2)3", "ωB97M-V": 108.1, "PBE0-D3(BJ)": 121.3, "r²SCAN-D4": 113.8, "ωB97M(2)": 110.1, "CCSD(T)": 110.6}, {"member": "Zr(nPr)(NMe2)3", "ωB97M-V": 104.4, "PBE0-D3(BJ)": 117.3, "r²SCAN-D4": 108.7, "ωB97M(2)": 106.0, "CCSD(T)": 104.7}, {"member": "Hf(nPr)(NMe2)3", "ωB97M-V": 106.6, "PBE0-D3(BJ)": 117.9, "r²SCAN-D4": 109.5, "ωB97M(2)": 109.4, "CCSD(T)": 105.8}, {"member": "Si(nPr)(NMe2)3", "ωB97M-V": 119.8, "PBE0-D3(BJ)": 127.4, "r²SCAN-D4": 119.1, "ωB97M(2)": 118.3, "CCSD(T)": 114.6}], "agreement": {"margin": 4.0, "all methods": {"on_each_member's_sign": {"agree": 4, "disagree": 0}, "on_each_pair's_order": {"agree": 2, "disagree": 0, "too_close_to_tell": 4}}, "PBE0-D3(BJ) against ωB97M-V": {"on_each_member's_sign": {"agree": 4, "disagree": 0}, "on_each_pair's_order": {"agree": 3, "disagree": 0, "too_close_to_tell": 3}, "mean_difference": 11.3, "mean_absolute_difference_as_percent_of_the_mean_size": 10.3, "mean_absolute_difference_in_changes_between_members_as_percent_of_their_mean_size": 38.6}, "r²SCAN-D4 against ωB97M-V": {"on_each_member's_sign": {"agree": 4, "disagree": 0}, "on_each_pair's_order": {"agree": 3, "disagree": 0, "too_close_to_tell": 3}, "mean_difference": 3.05, "mean_absolute_difference_as_percent_of_the_mean_size": 3.1, "mean_absolute_difference_in_changes_between_members_as_percent_of_their_mean_size": 43.2}, "ωB97M(2) against ωB97M-V": {"on_each_member's_sign": {"agree": 4, "disagree": 0}, "on_each_pair's_order": {"agree": 3, "disagree": 0, "too_close_to_tell": 3}, "mean_difference": 1.23, "mean_absolute_difference_as_percent_of_the_mean_size": 1.8, "mean_absolute_difference_in_changes_between_members_as_percent_of_their_mean_size": 27.9}, "CCSD(T) against ωB97M-V": {"on_each_member's_sign": {"agree": 4, "disagree": 0}, "on_each_pair's_order": {"agree": 2, "disagree": 0, "too_close_to_tell": 4}, "mean_difference": -0.8, "mean_absolute_difference_as_percent_of_the_mean_size": 2.0, "mean_absolute_difference_in_changes_between_members_as_percent_of_their_mean_size": 50.7}}}, {"quantity": "the saddle point's enthalpy over the separate reactants at 298 K, in kJ/mol", "methods_and_checks": ["Single points, in Gaussian bases, on PBE0-D3(BJ) structures, with shared vibrational and spin–orbit terms. CCSD(T) is in a triple-zeta basis, with MP2's correction to quadruple zeta. A member may never have been made. The check that follows covers only the members that are marked as within it. A check on 9 measured activation energies (of β-hydride elimination from alkyls of B, Al and Ga, and of the decay of SiH4, Si2H6 and GeH4) missed its marks, as only 5 gave a saddle in PBE0. With ωB97M-V added for such saddles, 9 of the same cases give one, and ωB97M-V is off by a mean of 10 kJ/mol (6.3%), and most on Si2H6, whose saddle lies under its products. Its changes between like molecules are 83% off, and too few are clear for a verdict."], "members": [{"member": "Ti(nPr)(NMe2)3", "ωB97M-V": 144.5, "PBE0-D3(BJ)": 146.9, "r²SCAN-D4": 140.1, "ωB97M(2)": 143.9, "CCSD(T)": 143.0}, {"member": "Zr(nPr)(NMe2)3", "ωB97M-V": 127.6, "PBE0-D3(BJ)": 127.4, "r²SCAN-D4": 119.8, "ωB97M(2)": 129.3, "CCSD(T)": 128.3}, {"member": "Hf(nPr)(NMe2)3", "ωB97M-V": 137.1, "PBE0-D3(BJ)": 136.7, "r²SCAN-D4": 127.4, "ωB97M(2)": 137.3, "CCSD(T)": 138.1}, {"member": "Si(nPr)(NMe2)3", "ωB97M-V": 336.8, "PBE0-D3(BJ)": 330.5, "r²SCAN-D4": 320.1, "ωB97M(2)": 339.5, "CCSD(T)": 339.4}], "agreement": {"margin": 4.0, "all methods": {"on_each_member's_sign": {"agree": 4, "disagree": 0}, "on_each_pair's_order": {"agree": 6, "disagree": 0}}, "PBE0-D3(BJ) against ωB97M-V": {"on_each_member's_sign": {"agree": 4, "disagree": 0}, "on_each_pair's_order": {"agree": 6, "disagree": 0}, "mean_difference": -1.12, "mean_absolute_difference_as_percent_of_the_mean_size": 1.2, "mean_absolute_difference_in_changes_between_members_as_percent_of_their_mean_size": 4.1}, "r²SCAN-D4 against ωB97M-V": {"on_each_member's_sign": {"agree": 4, "disagree": 0}, "on_each_pair's_order": {"agree": 6, "disagree": 0}, "mean_difference": -9.65, "mean_absolute_difference_as_percent_of_the_mean_size": 5.2, "mean_absolute_difference_in_changes_between_members_as_percent_of_their_mean_size": 6.1}, "ωB97M(2) against ωB97M-V": {"on_each_member's_sign": {"agree": 4, "disagree": 0}, "on_each_pair's_order": {"agree": 6, "disagree": 0}, "mean_difference": 1.0, "mean_absolute_difference_as_percent_of_the_mean_size": 0.7, "mean_absolute_difference_in_changes_between_members_as_percent_of_their_mean_size": 1.8}, "CCSD(T) against ωB97M-V": {"on_each_member's_sign": {"agree": 4, "disagree": 0}, "on_each_pair's_order": {"agree": 6, "disagree": 0}, "mean_difference": 0.7, "mean_absolute_difference_as_percent_of_the_mean_size": 0.8, "mean_absolute_difference_in_changes_between_members_as_percent_of_their_mean_size": 2.0}}}]}